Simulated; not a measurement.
{"formula": "Cu8As2P", "space_group": "Immm", "property": "electric field gradients and quadrupole couplings", "method": {"name": "r²SCAN", "program": "dft", "known_error": "In our tests on 74 crystals, 83 quadrupole couplings of various elements lay typically 10% from the measured ones, and within 25% four times in five, though small ones can be far off."}, "notes": ["The gradients are for atoms at rest. Vzz is the tensor's principal value of largest size. A coupling is the size of eQVzz/h, for the isotope's tabulated quadrupole moment Q (Stone, IAEA, INDC(NDS)-0833, 2021). A site's number counts its element's sites in the structure's order."], "caution": "Some of these results are doubtful; see the notes after them.", "structure": {"cell": {"a": 3.801, "b": 6.8, "c": 11.261}, "sites": [["Cu", "4g", 0, 0.2295, 0], ["Cu", "4i", 0, 0, 0.1843], ["Cu", "8l", 0, 0.257, 0.3443], ["As", "4j", 0.5, 0, 0.3424], ["P", "2b", 0, 0.5, 0.5]], "relaxed_in": "r²SCAN", "starting_structure": "a calculated one from the Alexandria database"}, "values": {"sites": {"Cu1": {"Vzz_1e21_V_per_m2": -0.72, "asymmetry": 0.21, "Vzz_axis": "along a", "isotope": "63Cu", "quadrupole_coupling_size_MHz": 3.83, "highest_NQR_line_MHz": 1.93}, "Cu2": {"Vzz_1e21_V_per_m2": 1.23, "asymmetry": 0.44, "Vzz_axis": "along b", "isotope": "63Cu", "quadrupole_coupling_size_MHz": 6.56, "highest_NQR_line_MHz": 3.38}, "Cu3": {"Vzz_1e21_V_per_m2": 0.86, "asymmetry": 0.67, "Vzz_axis": "at 71° to its shortest bond (to P)", "isotope": "63Cu", "quadrupole_coupling_size_MHz": 4.59, "highest_NQR_line_MHz": 2.46}, "As": {"Vzz_1e21_V_per_m2": 3.83, "asymmetry": 0.27, "isotope": "75As", "quadrupole_coupling_size_MHz": 28.8, "highest_NQR_line_MHz": 14.6}, "P": {"Vzz_1e21_V_per_m2": -1.75, "asymmetry": 0.55}}}, "ground_state": {"method": "r²SCAN", "program": "dft", "energy_above_hull_meV_per_atom": 97, "magnetic_order": "none"}, "notes_on_the_results": {"notes": ["At Cu1, a coarser mesh of k-points changes the gradient by 9%.", "By Löwdin's projections, Cu1's d orbitals hold 9.76 electrons, and dxy + dx²−y² − (dxz + dyz)/2 − dz² is −0.02, with z along the axis of Vzz; Cu2's d orbitals hold 9.79 electrons, and dxy + dx²−y² − (dxz + dyz)/2 − dz² is −0.02, with z along the axis of Vzz; Cu3's d orbitals hold 9.77 electrons, and dxy + dx²−y² − (dxz + dyz)/2 − dz² is −0.01, with z along the axis of Vzz. These counts move charge from anions to cations, so they compare only between sites with like neighbours, and to about 0.03 electron. A positive imbalance makes Vzz more positive, but uneven p orbitals, which aren't counted, often outweigh it.", "At As and P, a coarser mesh of k-points may change the gradient by up to a quarter, or by 0.04 × 10²¹ V/m² where it is small."]}, "run_times": {"this_property": ["r²SCAN single point with electric field gradients (11 atoms, 1,296 k-points): 16 s on 16 vCPUs (Intel Xeon).", "r²SCAN single point with electric field gradients (11 atoms, 648 k-points): 60 s on 4 vCPUs (Intel Xeon).", "r²SCAN single point (11 atoms, 675 k-points): 71 s on 16 vCPUs (AMD EPYC).", "Together these used 27 vCPU-minutes."]}}